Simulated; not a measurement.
{"material": "amorphous SiO₂/largely crystalline HfO₂ with an oxide layer of Pb", "family": "dipole layers between amorphous silica and largely crystalline hafnia", "design": {"dopant": "Pb", "codopant": null, "share": 50}, "added_cations_1e14_per_cm2": {"Pb": 7.26}, "method": "Learned potentials made this structure. NEP89 quenched the two films, and PET-MAD relaxed them, and then, with every mass set to 25 u, melted the middle of the stack at 5000 K, held it at 3200 K for 4.5 ps, cooled it to 1400 K in 9 ps and then to 100 K, and relaxed it. r²SCAN at 500 eV (PAW, Γ point, dipole correction) then relaxed it for up to 12 steps, towards 0.12 eV/Å. Atoms tagged 0 stayed where the potentials put them, and those tagged 2 moved as one body. The undoped stacks' and crystalline oxides' values were calculated beforehand in the DFT code, with the same PAW files. A threshold shift is the vacuum step of a blank, which is the same stack with a layer of HfO₂, less this stack's.", "check_against_measurements": "This method missed its check: for six elements, differences between mean shifts were 0.32 V off, where 0.25 was allowed and predicting no change gives 0.44. That supports a large change's direction, and not its size. The other quantities are unchecked. No measured shift was compared for Pb.", "limits": "There is no silicon channel, gate metal or fixed charge, and the layer was put at the interface by hand. The potentials have no explicit long-range electrostatics. PET-MAD's energies favour large dipoles more than r²SCAN's do, so it probably exaggerates differences between layers. The slab's free faces can set its gap. The melt's height is fixed by an assumed volume for each oxide, which the added thickness mostly repeats.", "note": "This is one small glass. Its step scatters from glass to glass by 0.6 to 1.2 V, depending on the layer, so only the mean of many is a prediction. A state's shares are as the DFT code divides it among the atoms, and another division would give other shares.", "zero_of_the_shifts": "The blank only adds HfO₂ to HfO₂, which should shift nothing, yet its vacuum step lies 0.26 ± 0.05 V from that of the stack with no layer, for an unknown cause. So the zero of these shifts is unsure by about that much, and those from the blank were mostly more negative than the measured ones.", "threshold_shift_of_all_cells_V": {"mean": -0.876, "standard_error": 0.071, "cells": 128, "mean_from_the_stack_with_no_layer": -0.611}, "r2SCAN": {"vacuum_step_hafnia_less_silica_eV": 0.43, "slab_gap_eV": 3.159, "highest_filled_state_shares": {"Si": 0.0, "O": 0.96, "Hf": 0.04, "Pb": 0.0}, "lowest_empty_state_shares": {"Si": 0.02, "O": 0.36, "Hf": 0.06, "Pb": 0.57}, "threshold_shift_V": -2.057, "largest_force_left_eV_per_angstrom": 0.209, "dopants": {"Pb": {"effective_coordination_number": 3.78, "oxygen_bond_angstrom": 2.385, "share_of_its_oxygens_on_Si": 0.6, "share_of_its_oxygens_on_Hf": 0.56}}, "Si_O_Si_bridges": 41, "oxygens_on_one_Si": 14, "O_O_bonds": 0}, "structure_from_the_learned_potentials": {"cell_angstrom": [10.5, 10.5, 30.0], "elements": "Si Si O O Si O O Si O Si Si Si O O O O Si Si O O O O Si O O O O O Si O Si O O O O O Si O Si O Si O O O O O O O O O Si O Si Si Si Si O Si O O O O O Si Si O O O O O O Si O O O O O O Hf O O O O O Hf O O Hf O Hf O O Hf O O O Hf Hf O Hf Hf O O Hf O O O O Hf Hf O Hf Hf Hf O O O O Hf O O O O O O O Hf O Hf Hf O O Hf O O O O Hf Hf Hf O Hf O O Pb O O O Pb O Pb O O Pb Pb Pb Pb O O Pb", "tags": "1001111011100101110100101010010110101001110001111110100011100001001110101122122121122222211111211212222112122221212111122211111121222121212111221111111111111111", "positions_angstrom": [[6.499, 3.76, 12.547], [10.06, 7.42, 6.472], [2.42, 7.739, 7.61], [3.344, 8.064, 9.958], [9.755, 1.742, 14.84], [0.77, 3.45, 9.657], [9.058, 4.469, 10.294], [6.4, 3.985, 7.018], [5.363, 9.535, 10.508], [4.612, 9.163, 13.811], [8.951, 1.047, 12.125], [7.18, 6.887, 6.166], [9.618, 8.591, 7.524], [4.841, 0.176, 13.188], [2.889, 2.609, 8.535], [0.479, 9.246, 9.791], [10.317, 3.665, 10.956], [7.859, 3.6, 9.657], [6.654, 5.325, 6.076], [0.564, 4.584, 12.019], [2.307, 5.9, 5.815], [6.117, 7.909, 5.435], [4.427, 5.438, 11.302], [0.992, 3.598, 7.009], [4.261, 4.308, 10.116], [8.722, 7.001, 5.606], [0.773, 8.56, 16.164], [6.251, 1.048, 8.582], [8.091, 9.01, 7.889], [5.242, 4.784, 12.52], [3.432, 8.661, 8.461], [1.839, 0.29, 10.904], [3.359, 9.249, 14.818], [0.709, 1.144, 8.456], [6.81, 3.464, 10.928], [4.889, 4.062, 7.588], [0.831, 10.202, 16.274], [2.571, 5.163, 8.289], [4.986, 8.916, 6.06], [2.155, 0.507, 16.646], [1.433, 10.473, 9.292], [9.855, 10.212, 12.023], [0.806, 8.001, 5.568], [0.138, 6.085, 7.233], [6.625, 2.439, 6.437], [8.662, 1.401, 13.652], [7.563, 0.814, 11.265], [7.658, 4.241, 13.526], [9.871, 2.234, 11.53], [8.388, 2.092, 9.249], [4.668, 8.184, 10.974], [2.778, 10.134, 8.453], [0.704, 9.595, 11.426], [1.266, 2.675, 8.343], [3.678, 4.028, 8.655], [6.469, 0.862, 6.958], [5.328, 6.709, 10.765], [4.559, 1.616, 13.969], [5.85, 2.458, 13.342], [7.447, 4.266, 8.218], [7.717, 10.283, 6.901], [4.834, 8.659, 7.666], [3.55, 8.438, 5.374], [7.536, 0.737, 9.626], [1.484, 5.181, 7.063], [7.299, 7.582, 7.651], [0.188, 0.409, 14.951], [8.062, 9.729, 9.334], [2.981, 5.846, 11.824], [5.354, 0.035, 6.033], [4.159, 8.29, 12.507], [2.321, 7.546, 5.996], [0.115, 3.083, 14.674], [6.961, 5.849, 15.878], [3.649, 4.469, 24.575], [6.094, 7.964, 24.623], [4.832, 7.621, 19.799], [6.414, 6.212, 22.811], [7.531, 0.964, 23.091], [5.643, 9.492, 17.43], [3.693, 6.209, 22.615], [8.182, 9.931, 18.77], [3.923, 5.089, 18.562], [8.948, 9.711, 22.614], [7.532, 4.463, 23.097], [8.902, 7.964, 24.572], [3.648, 0.965, 24.566], [2.283, 7.961, 23.093], [6.09, 0.959, 24.616], [3.589, 3.599, 19.69], [2.322, 0.882, 20.943], [10.056, 1.144, 19.995], [9.124, 9.858, 20.583], [1.599, 6.399, 18.718], [8.896, 0.966, 24.567], [5.2, 10.327, 20.184], [3.534, 7.076, 18.425], [10.196, 6.212, 24.2], [2.196, 7.996, 20.968], [2.283, 4.463, 23.097], [4.948, 9.71, 24.194], [6.413, 2.714, 22.809], [1.168, 9.712, 22.813], [9.017, 1.418, 18.12], [2.12, 4.358, 20.963], [6.093, 4.459, 24.626], [10.084, 8.145, 19.771], [8.942, 2.717, 22.615], [4.945, 6.21, 24.202], [2.28, 0.964, 23.095], [3.692, 2.72, 22.616], [0.737, 6.616, 20.449], [7.534, 7.961, 23.096], [6.083, 1.674, 19.895], [1.164, 6.211, 22.806], [7.194, 2.111, 18.357], [9.632, 6.222, 17.352], [7.627, 8.366, 20.925], [0.474, 3.03, 20.31], [8.9, 4.469, 24.572], [3.696, 9.709, 22.61], [1.163, 2.712, 22.805], [1.777, 3.001, 18.849], [5.918, 8.554, 14.484], [3.112, 9.304, 18.508], [10.106, 4.914, 20.372], [9.301, 8.302, 17.574], [4.314, 1.762, 18.602], [10.195, 9.711, 24.202], [6.375, 8.771, 19.429], [0.844, 7.96, 24.622], [0.839, 0.964, 24.624], [4.945, 2.712, 24.201], [9.781, 3.281, 18.465], [0.843, 4.46, 24.623], [5.44, 3.409, 20.416], [3.652, 7.963, 24.565], [3.267, 9.749, 20.475], [10.194, 2.712, 24.199], [6.245, 7.78, 16.303], [8.807, 1.93, 16.153], [4.03, 0.31, 17.25], [6.419, 9.71, 22.803], [8.942, 6.214, 22.614], [6.799, 3.488, 15.638], [8.314, 8.321, 15.887], [7.602, 0.835, 20.987], [7.383, 7.508, 18.162], [2.003, 7.596, 14.517], [10.195, 10.304, 17.454], [4.348, 0.989, 10.962], [4.36, 7.123, 16.67], [4.691, 1.435, 15.56], [1.244, 6.511, 10.685], [1.958, 3.987, 13.778], [8.218, 5.179, 18.867], [8.862, 6.273, 14.926], [3.224, 2.188, 13.289], [1.186, 8.331, 12.258], [0.92, 4.517, 17.287]]}, "structure_after_r2SCAN": {"cell_angstrom": [10.5, 10.5, 30.0], "elements": "Si Si O O Si O O Si O Si Si Si O O O O Si Si O O O O Si O O O O O Si O Si O O O O O Si O Si O Si O O O O O O O O O Si O Si Si Si Si O Si O O O O O Si Si O O O O O O Si O O O O O O Hf O O O O O Hf O O Hf O Hf O O Hf O O O Hf Hf O Hf Hf O O Hf O O O O Hf Hf O Hf Hf Hf O O O O Hf O O O O O O O Hf O Hf Hf O O Hf O O O O Hf Hf Hf O Hf O O Pb O O O Pb O Pb O O Pb Pb Pb Pb O O Pb", "tags": "1001111011100101110100101010010110101001110001111110100011100001001110101122122121122222211111211212222112122221212111122211111121222121212111221111111111111111", "positions_angstrom": [[6.579, 3.828, 12.517], [10.06, 7.42, 6.472], [2.42, 7.739, 7.61], [3.331, 8.07, 9.956], [9.832, 1.796, 14.686], [0.805, 3.436, 9.668], [9.11, 4.478, 10.248], [6.4, 3.985, 7.018], [5.31, 9.579, 10.5], [4.764, 9.194, 13.802], [8.932, 1.055, 12.086], [7.18, 6.887, 6.166], [9.618, 8.591, 7.524], [5.035, 0.189, 13.193], [2.889, 2.609, 8.535], [0.461, 9.254, 9.752], [10.344, 3.673, 10.959], [7.899, 3.603, 9.643], [6.654, 5.325, 6.076], [0.618, 4.576, 12.01], [2.307, 5.9, 5.815], [6.117, 7.909, 5.435], [4.447, 5.471, 11.3], [0.992, 3.598, 7.009], [4.272, 4.34, 10.106], [8.722, 7.001, 5.606], [0.825, 8.644, 16.189], [6.251, 1.048, 8.582], [8.091, 9.01, 7.889], [5.289, 4.814, 12.494], [3.432, 8.661, 8.461], [1.82, 0.29, 10.899], [3.666, 9.363, 15.001], [0.709, 1.144, 8.456], [6.846, 3.499, 10.891], [4.889, 4.062, 7.588], [0.802, 10.287, 16.184], [2.571, 5.163, 8.289], [4.986, 8.916, 6.06], [2.137, 0.568, 16.527], [1.429, 10.473, 9.292], [9.826, 10.22, 11.963], [0.806, 8.001, 5.568], [0.138, 6.085, 7.233], [6.625, 2.439, 6.437], [8.641, 1.422, 13.606], [7.538, 0.83, 11.24], [7.748, 4.336, 13.45], [9.847, 2.24, 11.48], [8.395, 2.086, 9.212], [4.628, 8.234, 10.998], [2.778, 10.134, 8.453], [0.677, 9.574, 11.402], [1.266, 2.675, 8.343], [3.678, 4.028, 8.655], [6.469, 0.862, 6.958], [5.318, 6.77, 10.788], [4.693, 1.651, 13.906], [5.951, 2.505, 13.273], [7.447, 4.266, 8.218], [7.717, 10.283, 6.901], [4.834, 8.659, 7.666], [3.55, 8.438, 5.374], [7.532, 0.744, 9.614], [1.484, 5.181, 7.063], [7.299, 7.582, 7.651], [0.169, 0.405, 14.824], [8.047, 9.727, 9.328], [3.01, 5.866, 11.844], [5.354, 0.035, 6.033], [4.115, 8.389, 12.535], [2.321, 7.546, 5.996], [0.259, 3.039, 14.352], [7.106, 5.842, 15.977], [3.599, 5.024, 24.416], [6.044, 8.519, 24.464], [5.145, 7.4, 19.592], [6.364, 6.767, 22.651], [7.481, 1.519, 22.931], [5.721, 9.45, 17.27], [3.643, 6.764, 22.455], [8.08, 10.262, 18.658], [3.705, 4.968, 18.668], [8.898, 10.266, 22.454], [7.482, 5.018, 22.937], [8.852, 8.519, 24.412], [3.598, 1.52, 24.406], [2.232, 8.516, 22.933], [6.039, 1.514, 24.456], [3.368, 3.513, 20.03], [2.522, 1.549, 20.754], [10.052, 1.444, 19.904], [9.056, 10.205, 20.438], [1.631, 6.7, 18.667], [8.846, 1.521, 24.408], [5.257, 10.345, 20.149], [3.668, 6.921, 18.442], [10.146, 6.767, 24.04], [2.143, 8.541, 20.822], [2.233, 5.018, 22.938], [4.897, 10.265, 24.035], [6.363, 3.269, 22.649], [1.118, 10.268, 22.653], [9.028, 1.65, 17.998], [1.959, 4.836, 20.861], [6.043, 5.014, 24.467], [10.054, 8.475, 19.629], [8.891, 3.272, 22.455], [4.895, 6.765, 24.043], [2.229, 1.519, 22.936], [3.642, 3.275, 22.457], [0.725, 6.976, 20.37], [7.484, 8.516, 22.937], [6.056, 1.71, 19.53], [1.114, 6.766, 22.646], [7.171, 2.333, 18.014], [9.738, 6.384, 17.27], [7.614, 8.747, 20.828], [0.202, 3.445, 20.274], [8.85, 5.024, 24.413], [3.646, 10.264, 22.451], [1.112, 3.267, 22.646], [1.621, 3.236, 18.912], [6.033, 8.401, 14.347], [3.251, 9.301, 18.422], [9.967, 5.36, 20.224], [9.407, 8.419, 17.51], [4.182, 1.466, 18.504], [10.145, 10.266, 24.042], [6.372, 8.861, 19.296], [0.794, 8.515, 24.463], [0.788, 1.519, 24.465], [4.894, 3.267, 24.042], [9.675, 3.547, 18.416], [0.793, 5.015, 24.463], [5.338, 3.312, 20.216], [3.602, 8.518, 24.405], [3.265, 10.226, 20.229], [10.144, 3.268, 24.04], [6.392, 7.779, 16.222], [8.981, 2.163, 16.031], [4.019, 0.169, 17.005], [6.368, 10.266, 22.643], [8.892, 6.769, 22.455], [6.865, 3.462, 15.642], [8.364, 8.378, 15.793], [7.563, 1.285, 20.804], [7.548, 7.666, 18.099], [2.457, 7.522, 15.056], [10.164, 10.476, 17.344], [4.282, 1.049, 10.977], [4.348, 7.064, 16.584], [4.782, 1.536, 15.496], [1.234, 6.541, 10.742], [2.108, 3.988, 13.708], [8.107, 5.363, 18.649], [9.008, 6.31, 14.908], [3.348, 2.13, 13.152], [1.157, 8.308, 12.199], [1.108, 4.746, 17.342]]}, "run_times": ["melt and quench of 2 cells with the learned potential PET-MAD, 64 runs (160 atoms): 1,930 to 5,071 s each on 4 vCPUs (AMD EPYC, Intel Xeon).", "r²SCAN relaxation, 128 runs (160 atoms): 90 to 915 s each on 16 vCPUs (AMD EPYC, Intel Xeon).", "HSE06 single point, 4 runs (160 atoms): 415 to 471 s each on 16 vCPUs (AMD EPYC)."]}